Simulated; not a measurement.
{"formula": "Y2TaRu5Si2", "space_group": "P4/mbm", "property": "plasma frequency and Fermi velocity", "method": {"name": "r²SCAN", "program": "The DFT code and BoltzTraP2 26.3.1", "known_error": "In our tests on 28 metals, its plasma frequencies missed the measured ones by 13% in the median and were mostly too high, most of all in the magnets Fe and FeSn, at 1.7 and 2.6 times the measured."}, "notes": ["BoltzTraP2 interpolated the bands from 190 irreducible k-points. The sums over the Fermi surface are at 300 K, without spin–orbit coupling. The plasma frequency is Drude's, unscreened. All electrons are taken to have one mean free path λ, which isn't calculated. Correlations that make electrons heavier are left out."], "values": {"plasma_frequency_eV": 2.51, "rms_fermi_velocity_1e5_m_per_s": 3.54, "resistivity_times_mean_free_path_1e-16_ohm_m2": 30.2, "lowest_plasma_frequency_eV": 2.3, "highest_plasma_frequency_eV": 2.89, "resistivity_times_mean_free_path_along_best_axis_1e-16_ohm_m2": 21.3, "resistivity_times_mean_free_path_along_worst_axis_1e-16_ohm_m2": 38.0}, "structure": {"cell": {"a": 10.025, "c": 3.21}, "sites": [["Y", "4g", 0.1737, 0.6737, 0], ["Ta", "2a", 0, 0, 0], ["Ru", "2c", 0, 0.5, 0.5], ["Ru", "8j", 0.0677, 0.2084, 0.5], ["Si", "4g", 0.3744, 0.8744, 0]], "relaxed_in": "r²SCAN", "starting_structure": "a calculated one from the Alexandria database"}, "ground_state": {"method": "r²SCAN", "program": "dft", "energy_above_hull_meV_per_atom": 0, "magnetic_order": "none"}, "notes_on_the_results": {"notes": ["The plasma frequency is 2.30 eV in the ab plane and 2.89 along c, with a root mean square of 2.51. On their own k-mesh, these sums have 0.31 states per eV and atom at the Fermi level.", "The resistivity times λ is 38.0 × 10⁻¹⁶ Ω m² in the ab plane and 21.3 along c, with a harmonic mean of 30.2."]}, "run_times": {"this_property": ["r²SCAN single point with band energies, 5 runs (20 atoms, 144 k-points): from 14 s (bands at 84 k-points) to 63 s (bands at 320 k-points) on 16 vCPUs, summing to 2.6 min.", "BoltzTraP2, band interpolation and Boltzmann transport, 3 runs (20 atoms, 10 bands): from 3 s (42 irreducible k-points) to 3 s (190 irreducible k-points) on 4 vCPUs (Intel Xeon), summing to 9 s.", "Together these used 42 vCPU-minutes."]}}